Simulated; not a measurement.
{"series": "Monolayers with Ni on the site of a cation", "what_changes": "the host", "about": "These values are gathered from the members' own records, and the series may have further members that aren't given here. A pair of members is compared in the methods that have both. The methods disagree on it if two put it in opposite orders, each by more than any stated margin, and it's otherwise too close to tell if one is within that margin. Signs are counted likewise. A percentage is null where the mean size is within the margin. Agreement between methods doesn't show that they're right.", "quantities": [{"quantity": "the neutral defect's formation energy, with every element from its own phase, in eV", "methods_and_checks": ["Plane-wave DFT, of single defects or pairs in free-standing monolayers, in cells of 72 to 252 sites at Γ, with no spin–orbit coupling. Each charge's lowest shape and spin was searched for, and charged cells are corrected to a lone defect. HSE06, r²SCAN+rVV10 and rev-vdW-DF2 are relaxed on their own lattices. The screened hybrid, whose exact exchange follows the sheet's screening, is a single point on HSE06's structure. X_Y is X on a site of Y, v a vacancy, ad an adatom and i an interstitial. The levels missed their lab check, by about 15% of the gap against 12 that were measured on substrates, and ordered those no better than chance. HSE06's type of doping was right in 24 of 26 cases. No formation energy was checked against a measurement."], "members": [{"member": "Ni_Mo in MoS₂", "note": "Its reservoir is a metal that HSE06 suits poorly.", "HSE06": 5.03, "r²SCAN+rVV10": 4.65, "rev-vdW-DF2": 4.57}, {"member": "Ni_W in WS₂", "note": "Its reservoir is a metal that HSE06 suits poorly. At the charge 0, r²SCAN+rVV10 has another shape or spin than HSE06, and rev-vdW-DF2 starts from that.", "HSE06": 4.77, "r²SCAN+rVV10": 4.44, "rev-vdW-DF2": 4.35}, {"member": "Ni_W in WSe₂", "note": "Its reservoir is a metal that HSE06 suits poorly.", "HSE06": 3.68, "r²SCAN+rVV10": 3.38, "rev-vdW-DF2": 3.32}, {"member": "Ni_Mo in MoSe₂", "note": "Its reservoir is a metal that HSE06 suits poorly.", "HSE06": 4.01, "r²SCAN+rVV10": 3.76, "rev-vdW-DF2": 3.69}, {"member": "Ni_Mo in MoTe₂", "note": "Its reservoir is a metal that HSE06 suits poorly.", "HSE06": 2.3, "r²SCAN+rVV10": 2.27, "rev-vdW-DF2": 2.17}, {"member": "Ni_B in h-BN", "note": "Its reservoir is a metal that HSE06 suits poorly. The defect bends or strains the whole cell, so its energies depend on the cell's size, and a substrate would change them.", "HSE06": 6.62, "r²SCAN+rVV10": 6.85, "rev-vdW-DF2": 6.82}, {"member": "Ni_In in InSe", "note": "Its reservoir is a metal that HSE06 suits poorly.", "HSE06": 1.39, "r²SCAN+rVV10": 1.91, "rev-vdW-DF2": 1.81}, {"member": "Ni_Hf in HfS₂", "note": "Its reservoir is a metal that HSE06 suits poorly. At the charge 0, r²SCAN+rVV10 has another shape or spin than HSE06, and rev-vdW-DF2 starts from that.", "HSE06": 5.76, "r²SCAN+rVV10": 5.67, "rev-vdW-DF2": 5.2}, {"member": "Ni_Zr in ZrS₂", "note": "Its reservoir is a metal that HSE06 suits poorly. At the charge 0, r²SCAN+rVV10 has another shape or spin than HSE06, and rev-vdW-DF2 starts from that.", "HSE06": 5.6, "r²SCAN+rVV10": 5.82, "rev-vdW-DF2": 5.33}, {"member": "Ni_Hf in HfSe₂", "note": "Its reservoir is a metal that HSE06 suits poorly.", "HSE06": 4.88, "r²SCAN+rVV10": 4.8, "rev-vdW-DF2": 4.29}, {"member": "Ni_Pt in PtSe₂", "note": "Its reservoir is a metal that HSE06 suits poorly.", "HSE06": 0.91, "r²SCAN+rVV10": 0.53, "rev-vdW-DF2": 0.49}, {"member": "Ni_Pt in PtS₂", "note": "Its reservoir is a metal that HSE06 suits poorly.", "HSE06": 0.9, "r²SCAN+rVV10": 0.47, "rev-vdW-DF2": 0.45}, {"member": "Ni_Sn in SnS₂", "note": "Its reservoir is a metal that HSE06 suits poorly.", "HSE06": 1.21, "r²SCAN+rVV10": 1.11, "rev-vdW-DF2": 0.85}, {"member": "Ni_Pd in PdSe₂", "note": "Its reservoir is a metal that HSE06 suits poorly.", "HSE06": 0.37, "r²SCAN+rVV10": 0.28, "rev-vdW-DF2": 0.24}, {"member": "Ni_W in WSSe", "note": "Its reservoir is a metal that HSE06 suits poorly. At the charge 0, r²SCAN+rVV10 has another shape or spin than HSE06, and rev-vdW-DF2 starts from that.", "HSE06": 4.18, "r²SCAN+rVV10": 3.83, "rev-vdW-DF2": 3.73}, {"member": "Ni_W in WTe₂", "note": "Its reservoir is a metal that HSE06 suits poorly.", "HSE06": 1.94, "r²SCAN+rVV10": 1.71, "rev-vdW-DF2": 1.64}, {"member": "Ni_Pd in PdS₂", "note": "Its reservoir is a metal that HSE06 suits poorly.", "HSE06": 0.15, "r²SCAN+rVV10": 0.08, "rev-vdW-DF2": 0.07}], "agreement": {"margin": 0.1, "all methods": {"on_each_member's_sign": {"agree": 16, "disagree": 0, "too_close_to_tell": 1}, "on_each_pair's_order": {"agree": 130, "disagree": 3, "too_close_to_tell": 3}}, "r²SCAN+rVV10 against HSE06": {"on_each_member's_sign": {"agree": 16, "disagree": 0, "too_close_to_tell": 1}, "on_each_pair's_order": {"agree": 131, "disagree": 3, "too_close_to_tell": 2}, "mean_difference": -0.126, "mean_absolute_difference_as_percent_of_the_mean_size": 7.6, "mean_absolute_difference_in_changes_between_members_as_percent_of_their_mean_size": 11.4}, "rev-vdW-DF2 against HSE06": {"on_each_member's_sign": {"agree": 16, "disagree": 0, "too_close_to_tell": 1}, "on_each_pair's_order": {"agree": 131, "disagree": 2, "too_close_to_tell": 3}, "mean_difference": -0.275, "mean_absolute_difference_as_percent_of_the_mean_size": 11.0, "mean_absolute_difference_in_changes_between_members_as_percent_of_their_mean_size": 11.4}}}, {"quantity": "the (+1/0) level, in eV above the middle of each method's own gap", "methods_and_checks": ["Plane-wave DFT, of single defects or pairs in free-standing monolayers, in cells of 72 to 252 sites at Γ, with no spin–orbit coupling. Each charge's lowest shape and spin was searched for, and charged cells are corrected to a lone defect. HSE06, r²SCAN+rVV10 and rev-vdW-DF2 are relaxed on their own lattices. The screened hybrid, whose exact exchange follows the sheet's screening, is a single point on HSE06's structure. X_Y is X on a site of Y, v a vacancy, ad an adatom and i an interstitial. The levels missed their lab check, by about 15% of the gap against 12 that were measured on substrates, and ordered those no better than chance. HSE06's type of doping was right in 24 of 26 cases. No formation energy was checked against a measurement."], "members": [{"member": "Ni_Mo in MoS₂", "note": "HSE06's gap is 2.22 eV.", "HSE06": -0.75, "screened hybrid": -0.71, "r²SCAN+rVV10": -0.71, "rev-vdW-DF2": -0.69}, {"member": "Ni_W in WS₂", "note": "HSE06's gap is 2.36 eV. At the charge +1, r²SCAN+rVV10 has another shape or spin than HSE06, and rev-vdW-DF2 starts from that. At the charge 0, r²SCAN+rVV10 has another shape or spin than HSE06, and rev-vdW-DF2 starts from that.", "HSE06": -0.84, "screened hybrid": -0.8, "r²SCAN+rVV10": -0.77, "rev-vdW-DF2": -0.79}, {"member": "Ni_W in WSe₂", "note": "HSE06's gap is 2.08 eV.", "HSE06": -0.83, "screened hybrid": -0.8, "r²SCAN+rVV10": -0.77, "rev-vdW-DF2": -0.74}, {"member": "Ni_Mo in MoSe₂", "note": "HSE06's gap is 1.98 eV. At the charge +1, r²SCAN+rVV10 has another shape or spin than HSE06, and rev-vdW-DF2 starts from that.", "HSE06": -0.7, "screened hybrid": -0.71, "r²SCAN+rVV10": -0.71, "rev-vdW-DF2": -0.67}, {"member": "Ni_Mo in MoTe₂", "note": "HSE06's gap is 1.57 eV.", "HSE06": -0.46, "screened hybrid": -0.35, "r²SCAN+rVV10": -0.36, "rev-vdW-DF2": -0.46}, {"member": "Ni_B in h-BN", "note": "HSE06's gap is 5.67 eV.", "HSE06": -3.02, "screened hybrid": -2.87, "r²SCAN+rVV10": -2.93, "rev-vdW-DF2": -2.48}, {"member": "Ni_In in InSe", "note": "HSE06's gap is 2.27 eV. At the charge +1, r²SCAN+rVV10 has another shape or spin than HSE06, and rev-vdW-DF2 starts from that.", "HSE06": -0.75, "screened hybrid": -0.93, "r²SCAN+rVV10": -1.11, "rev-vdW-DF2": -0.82}, {"member": "Ni_Hf in HfS₂", "note": "HSE06's gap is 2.18 eV. At the charge 0, r²SCAN+rVV10 has another shape or spin than HSE06, and rev-vdW-DF2 starts from that. At the charge +1 the carrier is lower when spread over the cell in r²SCAN+rVV10, where a higher state that holds it is counted.", "HSE06": -0.85, "screened hybrid": -0.86, "r²SCAN+rVV10": -1.38, "rev-vdW-DF2": -1.39}, {"member": "Ni_Zr in ZrS₂", "note": "HSE06's gap is 2.05 eV. At the charge 0, r²SCAN+rVV10 has another shape or spin than HSE06, and rev-vdW-DF2 starts from that. At the charge +1 the carrier is lower when spread over the cell in r²SCAN+rVV10, where a higher state that holds it is counted.", "HSE06": -0.86, "screened hybrid": -0.79, "r²SCAN+rVV10": -1.01, "rev-vdW-DF2": -1.07}, {"member": "Ni_Hf in HfSe₂", "note": "No such level was found in or near the gap."}, {"member": "Ni_Pt in PtSe₂", "note": "No such level was found in or near the gap."}, {"member": "Ni_Pt in PtS₂", "note": "HSE06's gap is 2.69 eV.", "HSE06": -1.48, "screened hybrid": -1.51, "r²SCAN+rVV10": -1.36}, {"member": "Ni_Sn in SnS₂", "note": "HSE06's gap is 2.52 eV.", "HSE06": -0.45, "screened hybrid": -0.67, "r²SCAN+rVV10": -1.13, "rev-vdW-DF2": -1.06}, {"member": "Ni_Pd in PdSe₂", "note": "No such level was found in or near the gap."}, {"member": "Ni_W in WSSe", "note": "HSE06's gap is 2.24 eV. At the charge 0, r²SCAN+rVV10 has another shape or spin than HSE06, and rev-vdW-DF2 starts from that.", "HSE06": -0.77, "screened hybrid": -0.63, "r²SCAN+rVV10": -0.73, "rev-vdW-DF2": -0.75}, {"member": "Ni_W in WTe₂", "note": "HSE06's gap is 1.53 eV. At the charge +1, r²SCAN+rVV10 has another shape or spin than HSE06, and rev-vdW-DF2 starts from that.", "HSE06": -0.44, "screened hybrid": -0.4, "r²SCAN+rVV10": -0.4, "rev-vdW-DF2": -0.42}, {"member": "Ni_Pd in PdS₂", "note": "No such level was found in or near the gap."}], "agreement": {"margin": 0.1, "all methods": {"on_each_member's_sign": {"agree": 13, "disagree": 0}, "on_each_pair's_order": {"agree": 40, "disagree": 8, "too_close_to_tell": 30}}, "screened hybrid against HSE06": {"on_each_member's_sign": {"agree": 13, "disagree": 0}, "on_each_pair's_order": {"agree": 45, "disagree": 1, "too_close_to_tell": 32}, "mean_difference": 0.0131, "mean_absolute_difference_as_percent_of_the_mean_size": 8.8, "mean_absolute_difference_in_changes_between_members_as_percent_of_their_mean_size": 20.6}, "r²SCAN+rVV10 against HSE06": {"on_each_member's_sign": {"agree": 13, "disagree": 0}, "on_each_pair's_order": {"agree": 42, "disagree": 6, "too_close_to_tell": 30}, "mean_difference": -0.09, "mean_absolute_difference_as_percent_of_the_mean_size": 18.8, "mean_absolute_difference_in_changes_between_members_as_percent_of_their_mean_size": 46.0}, "rev-vdW-DF2 against HSE06": {"on_each_member's_sign": {"agree": 12, "disagree": 0}, "on_each_pair's_order": {"agree": 33, "disagree": 6, "too_close_to_tell": 27}, "mean_difference": -0.0517, "mean_absolute_difference_as_percent_of_the_mean_size": 20.9, "mean_absolute_difference_in_changes_between_members_as_percent_of_their_mean_size": 58.4}}}, {"quantity": "the (0/-1) level, in eV above the middle of each method's own gap", "methods_and_checks": ["Plane-wave DFT, of single defects or pairs in free-standing monolayers, in cells of 72 to 252 sites at Γ, with no spin–orbit coupling. Each charge's lowest shape and spin was searched for, and charged cells are corrected to a lone defect. HSE06, r²SCAN+rVV10 and rev-vdW-DF2 are relaxed on their own lattices. The screened hybrid, whose exact exchange follows the sheet's screening, is a single point on HSE06's structure. X_Y is X on a site of Y, v a vacancy, ad an adatom and i an interstitial. The levels missed their lab check, by about 15% of the gap against 12 that were measured on substrates, and ordered those no better than chance. HSE06's type of doping was right in 24 of 26 cases. No formation energy was checked against a measurement."], "members": [{"member": "Ni_Mo in MoS₂", "note": "HSE06's gap is 2.22 eV. At the charge -1, r²SCAN+rVV10 has another shape or spin than HSE06, and rev-vdW-DF2 starts from that.", "HSE06": 0.22, "screened hybrid": 0.37, "r²SCAN+rVV10": 0.39, "rev-vdW-DF2": 0.36}, {"member": "Ni_W in WS₂", "note": "HSE06's gap is 2.36 eV. At the charge 0, r²SCAN+rVV10 has another shape or spin than HSE06, and rev-vdW-DF2 starts from that. At the charge -1, r²SCAN+rVV10 has another shape or spin than HSE06, and rev-vdW-DF2 starts from that.", "HSE06": 0.16, "screened hybrid": 0.2, "r²SCAN+rVV10": 0.37, "rev-vdW-DF2": 0.35}, {"member": "Ni_W in WSe₂", "note": "HSE06's gap is 2.08 eV. At the charge -1, r²SCAN+rVV10 has another shape or spin than HSE06, and rev-vdW-DF2 starts from that.", "HSE06": 0.14, "screened hybrid": 0.29, "r²SCAN+rVV10": 0.27, "rev-vdW-DF2": 0.2}, {"member": "Ni_Mo in MoSe₂", "note": "HSE06's gap is 1.98 eV. At the charge -1, r²SCAN+rVV10 has another shape or spin than HSE06, and rev-vdW-DF2 starts from that.", "HSE06": 0.22, "screened hybrid": 0.37, "r²SCAN+rVV10": 0.31, "rev-vdW-DF2": 0.22}, {"member": "Ni_Mo in MoTe₂", "note": "HSE06's gap is 1.57 eV.", "HSE06": 0.08, "screened hybrid": 0.17, "r²SCAN+rVV10": 0.18, "rev-vdW-DF2": 0.23}, {"member": "Ni_B in h-BN", "note": "HSE06's gap is 5.67 eV.", "HSE06": -0.34, "screened hybrid": -0.26, "r²SCAN+rVV10": -0.23, "rev-vdW-DF2": 0.22}, {"member": "Ni_In in InSe", "note": "HSE06's gap is 2.27 eV.", "HSE06": 0.22, "screened hybrid": 0.22, "r²SCAN+rVV10": 0.28, "rev-vdW-DF2": 0.57}, {"member": "Ni_Hf in HfS₂", "note": "HSE06's gap is 2.18 eV. At the charge 0, r²SCAN+rVV10 has another shape or spin than HSE06, and rev-vdW-DF2 starts from that.", "HSE06": -0.27, "screened hybrid": -0.47, "r²SCAN+rVV10": -0.03, "rev-vdW-DF2": 0.16}, {"member": "Ni_Zr in ZrS₂", "note": "HSE06's gap is 2.05 eV. At the charge 0, r²SCAN+rVV10 has another shape or spin than HSE06, and rev-vdW-DF2 starts from that.", "HSE06": 0.06, "screened hybrid": -0.18, "r²SCAN+rVV10": 0.06, "rev-vdW-DF2": 0.23}, {"member": "Ni_Hf in HfSe₂", "note": "HSE06's gap is 1.36 eV.", "HSE06": -0.39, "screened hybrid": -0.28, "r²SCAN+rVV10": -0.11, "rev-vdW-DF2": 0.05}, {"member": "Ni_Pt in PtSe₂", "note": "HSE06's gap is 1.98 eV.", "HSE06": 0.32, "screened hybrid": 0.56, "r²SCAN+rVV10": 0.63, "rev-vdW-DF2": 0.76}, {"member": "Ni_Pt in PtS₂", "note": "HSE06's gap is 2.69 eV.", "HSE06": 0.42, "screened hybrid": 0.61, "r²SCAN+rVV10": 0.73, "rev-vdW-DF2": 0.88}, {"member": "Ni_Sn in SnS₂", "note": "HSE06's gap is 2.52 eV.", "HSE06": 0.34, "screened hybrid": 0.38, "r²SCAN+rVV10": 0.66, "rev-vdW-DF2": 0.89}, {"member": "Ni_Pd in PdSe₂", "note": "HSE06's gap is 2.21 eV.", "HSE06": 1.08, "screened hybrid": 1.19, "r²SCAN+rVV10": 1.12, "rev-vdW-DF2": 1.06}, {"member": "Ni_W in WSSe", "note": "HSE06's gap is 2.24 eV. At the charge 0, r²SCAN+rVV10 has another shape or spin than HSE06, and rev-vdW-DF2 starts from that. At the charge -1, r²SCAN+rVV10 has another shape or spin than HSE06, and rev-vdW-DF2 starts from that.", "HSE06": 0.13, "screened hybrid": 0.18, "r²SCAN+rVV10": 0.36, "rev-vdW-DF2": 0.34}, {"member": "Ni_W in WTe₂", "note": "HSE06's gap is 1.53 eV.", "HSE06": 0.19, "screened hybrid": 0.22, "r²SCAN+rVV10": 0.23, "rev-vdW-DF2": 0.25}, {"member": "Ni_Pd in PdS₂", "note": "HSE06's gap is 2.19 eV.", "HSE06": 1.2, "screened hybrid": 1.27, "r²SCAN+rVV10": 1.11, "rev-vdW-DF2": 1.05}], "agreement": {"margin": 0.1, "all methods": {"on_each_member's_sign": {"agree": 12, "disagree": 3, "too_close_to_tell": 2}, "on_each_pair's_order": {"agree": 79, "disagree": 9, "too_close_to_tell": 48}}, "screened hybrid against HSE06": {"on_each_member's_sign": {"agree": 15, "disagree": 0, "too_close_to_tell": 2}, "on_each_pair's_order": {"agree": 91, "disagree": 1, "too_close_to_tell": 44}, "mean_difference": 0.0624, "mean_absolute_difference_as_percent_of_the_mean_size": 33.6, "mean_absolute_difference_in_changes_between_members_as_percent_of_their_mean_size": 29.9}, "r²SCAN+rVV10 against HSE06": {"on_each_member's_sign": {"agree": 14, "disagree": 0, "too_close_to_tell": 3}, "on_each_pair's_order": {"agree": 95, "disagree": 0, "too_close_to_tell": 41}, "mean_difference": 0.15, "mean_absolute_difference_as_percent_of_the_mean_size": 47.2, "mean_absolute_difference_in_changes_between_members_as_percent_of_their_mean_size": 32.7}, "rev-vdW-DF2 against HSE06": {"on_each_member's_sign": {"agree": 12, "disagree": 2, "too_close_to_tell": 3}, "on_each_pair's_order": {"agree": 85, "disagree": 0, "too_close_to_tell": 51}, "mean_difference": 0.238, "mean_absolute_difference_as_percent_of_the_mean_size": 75.8, "mean_absolute_difference_in_changes_between_members_as_percent_of_their_mean_size": 57.9}}}]}